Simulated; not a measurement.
{"subject": "A step of wet etching: the Si–N bond of Si(SiH₃)₂(NH₂)–NHSiH₃, attacked in water by water, helped by H₃PO₄, with 3 further water molecules", "context": "The cluster is a free molecule that stands for one site of silicon-rich nitride, with no lattice to hold it. The etchant is met in hot phosphoric acid. Clusters and etchants are crossed systematically, so this needn't be a workable etch, and one step's rate isn't a film's etch rate.", "cluster_smiles": "N[Si:1]([SiH3])([SiH3])[NH:2][SiH3]", "etchant_smiles": "[OH2:3].OP(O)(O)=O", "numbered_atoms": "1 is the centre, 2 leaves it, and 3 or an atom like it attacks. Protons on N, O, S and halogens are free to move, so the names are of the starting forms.", "total_charge": 0, "method": {"search": "A learned potential (OrbMol-v2), with a correction for the solvent that we fitted to DFT, searched at random for the complexes, intermediates and saddles, with protons passing directly or by way of the other molecules. It kept only paths on which the named etchant breaks the named bond, though a water may bind the centre too, and which leave the cluster's other bonds whole. So an attack by another of the molecules, on another bond or on a capping group may be faster. Most of that search ran on a quicker network that we taught to copy the potential, which then refined the lowest. All structures are closed shells, so no path by way of radicals, or of the solid's own electrons and holes, was searched.", "structures_and_vibrations": "B3LYP-D4 in PySCF, in a C-PCM continuum of water with SMD's radii (but at least 2 Å for metals), then converged the lowest candidates, followed each saddle downhill to both its ends by relaxations in short steps, and gave the vibrations, by differences of its forces. Its basis is def2-SVP on H to F, and def2-TZVP on heavier atoms without the main groups' f functions, with diffuse functions on N, chalcogens and halogens. Every structure, vibration and energy here is from DFT or beyond. ", "energies": "Final energies are single points by PySCF, in the def2-TZVPD basis with density fitting, in SMD's continuum of water at 25 °C, with SMD18's radii for Br and I and at least 2 Å for each metal. Elements past Kr have def2's scalar-relativistic core potentials, and there is no other relativity, no spin–orbit coupling and no counterpoise correction. The second continuum is C-PCM, with 1.2 times the van der Waals radii (1.32 Å for H, and at least 2.4 Å for metals) and no surface tensions. The values in a vacuum are on the same structures. There most ions with two or more negative charges don't bind their last electrons, which only the basis holds in. CCSD(T) is a composite estimate of its basis limit in a vacuum, with ωB97M-V's solvation energy added: Hartree–Fock in quadruple zeta, MP2's correlation extrapolated from triple and quadruple zeta (both by PySCF), and Psi4's DLPNO-CCSD(T) less its local MP2 in triple zeta, with its normal cut-offs, but for a tight one on pairs and looser ones on triples. The bases are jun-cc-pV(n+d)Z for H, B to F and Al to Cl, cc-pwCVnZ for the d block, and aug-cc-pwCVnZ less its highest diffuse shell for the heavier p block, with core potentials from Cu on. The d block's outer cores and the heavier p block's d shells are correlated, and other cores are frozen. On 14 small reactions of ours, the local approximation was 0.014 eV (0.6% of their mean size) from canonical CCSD(T) on average, and at most 0.04 eV (3%), and bound every complex a little too weakly.", "charges_and_bond_orders": "Charges, Wiberg's bond orders (both in intrinsic atomic orbitals) and frontier levels are ωB97M-V's in SMD. Atoms are numbered by their lines in that point's own structure, and angles are in degrees.", "free_energies": "A free energy adds to each method's energy the zero-point and thermal terms of a rigid rotor and harmonic oscillator, with Grimme's free-rotor entropy for soft modes, at 1 mol/L. Each state is the lowest arrangement that was found for it, with no symmetry number or entropy of conformers, so values are for one bond. Changes of conformer and of hydrogen bonds, the moves of protons away from an intermediate's centre or within the reactants' and products' complexes, and a metal's uptake of water are all taken to be fast.", "barriers_and_rates": "The barrier is the largest rise in free energy along the path, from the separate reactants, their complex, or any intermediate that is reached before that rise's top. B3LYP-D4, with estimated thermal terms, judges which minima off the path are so reached. But where such a minimum seemed deep enough to raise the barrier, and its way in lay within about 30 kJ/mol of that top, ωB97M-V at 25 °C settles it for all methods. Every method's barrier is along the path that is lowest by ωB97M-V, which needn't be its own lowest. Rates are Eyring's, with no tunnelling or recrossing. The continuum is that of pure water at 25 °C at every temperature, which is a rough stand-in for a hot or concentrated bath, and its own entropy is counted in the energy. Bringing molecules together costs a gas's entropy here, so a barrier from the separate reactants probably grows too fast with temperature, by roughly 15 kJ/mol in 100 K, and these rates give no reliable activation energy."}, "known_errors": "These calculations missed their check against measurements, in every method. On 31 measured rates of molecules in water, ωB97M-V's barriers are 13 kJ/mol (17%) off on average, which is over a hundredfold in rate. It orders 49 of 53 clearly different pairs of molecules' rates rightly, but its differences are about as far off as the measured ones are large. Against 19 etch rates of Si, Ge and their compounds, each taken as one site's barrier, it's 27 kJ/mol (30%) off, and orders only 16 of 21 clear pairs rightly, so it doesn't predict selectivities. Its 22 activation energies are 30 kJ/mol (51%) too low on average. No molecule tested an oxidation, fluoride's attack on Si, or any bond of Si or Ge but Si–O, and nothing tested HfO₂, ZrO₂, a low-k film or any III–V compound but AlN. For Si–N bonds, ωB97M-V's barriers are 38 kJ/mol (40%) too low on average against six etch rates of silicon nitride, and they wrongly make it faster than silica in dilute HF. Water's own path also runs in such a bath, so a barrier above water's doesn't mean that this etchant slows the step. In our own tests, three new searches in place of the one, with an earlier and less thorough way of following them up, moved 102 barriers by 4 kJ/mol (6%) on average, 13 of them by over 10, and by at most 26. Converging and vibrating the structures again in a triple-zeta basis on every atom moved 21 smaller cases' barriers by 1.2 kJ/mol (1.4%) on average, and by at most 4. The forces leave out the grid's response. Adding it, on a finer grid, moved 34 structures' free energies by 0.3 kJ/mol on average (0.4% of a typical barrier), and by at most 3.", "separate_reactants": {"about": "The zero of every level is the cluster alone at 1 mol/L, and the etchant together with its waters at 1 mol/L, each in the continuum.", "cluster": {"centre": "Si2", "centre's_charge": 0.91, "centre's_neighbours": [{"atoms": "Si2–N5", "group": "NH(Si), which leaves", "length_ang": 1.744, "bond_order": 0.79, "charge": -1.18, "hydrogen_bonds_accepted": 0}, {"atoms": "Si2–N1", "group": "NH₂", "length_ang": 1.729, "bond_order": 0.86, "charge": -1.03, "hydrogen_bonds_accepted": 0, "angle_from_the_leaving_atom": 118}, {"atoms": "Si2–Si3", "group": "SiH₃", "length_ang": 2.348, "bond_order": 0.95, "charge": 0.35, "angle_from_the_leaving_atom": 107}, {"atoms": "Si2–Si4", "group": "SiH₃", "length_ang": 2.35, "bond_order": 0.95, "charge": 0.34, "angle_from_the_leaving_atom": 109}], "highest_filled_eV": -9.337, "lowest_empty_eV": 0.945}, "etchant_with_its_waters": {"molecules": "H₃PO₄ + 4 H₂O", "highest_filled_eV": -11.133}}, "mechanism": "associative: the centre takes a new group, and the bond breaks afterwards", "lowest_path_found": [{"point": "the reactants' complex", "molecules": "Si₄H₁₃N₂⁺ + H₂PO₄⁻ + 4 H₂O", "free_energy_at_25_C_kJ_per_mol": {"ωB97M-V": 1.2, "PBE0-D3(BJ)": -6.7, "r²SCAN-D4": -2.7, "LC-ωPBE-D3(BJ)": -6.3, "ωB97M-V in C-PCM": 9.8}, "energy_without_thermal_terms_by_ωB97M-V_kJ_per_mol": -67.0, "centre": "Si2", "centre's_charge": 0.87, "centre's_neighbours": [{"atoms": "Si2–N5", "group": "NH(Si), which leaves", "length_ang": 1.71, "bond_order": 0.89, "charge": -1.15, "hydrogen_bonds_accepted": 0}, {"atoms": "Si2–N1", "group": "NH₃", "length_ang": 1.855, "bond_order": 0.62, "charge": -0.79, "hydrogen_bonds_accepted": 0, "angle_from_the_leaving_atom": 106}, {"atoms": "Si2–Si3", "group": "SiH₃", "length_ang": 2.35, "bond_order": 0.96, "charge": 0.37, "angle_from_the_leaving_atom": 112}, {"atoms": "Si2–Si4", "group": "SiH₃", "length_ang": 2.35, "bond_order": 0.97, "charge": 0.38, "angle_from_the_leaving_atom": 113}]}, {"point": "held point 1", "what": "No clearly lower saddle was found for this part, in which Si2–O10 forms. So B3LYP-D4 held that bond at a series of lengths, and relaxed each structure from its neighbour, starting from an arrangement that the learned potential had searched for. This is that scan's highest point.", "scan's_lengths_ang": [1.89, 2.04, 2.21, 2.37, 2.53, 2.68, 2.84, 3.0, 3.16, 3.32, 3.4, 3.49], "scan's_B3LYP-D4_energies_above_a_minimum_with_the_bond_whole_kJ_per_mol": [-0.6, 1.6, 8.3, 10.0, 10.9, 12.8, 15.8, 19.7, 24.1, 28.6, 26.2, 27.7], "free_energy_at_25_C_kJ_per_mol": {"ωB97M-V": 18.8, "PBE0-D3(BJ)": 16.5, "r²SCAN-D4": 16.6, "LC-ωPBE-D3(BJ)": 13.6, "ωB97M-V in C-PCM": 30.8}, "energy_without_thermal_terms_by_ωB97M-V_kJ_per_mol": -46.6, "centre": "Si2", "centre's_charge": 0.88, "centre's_neighbours": [{"atoms": "Si2–N5", "group": "NH(Si), which leaves", "length_ang": 1.713, "bond_order": 0.87, "charge": -1.17, "hydrogen_bonds_accepted": 0}, {"atoms": "Si2–N1", "group": "NH₃", "length_ang": 1.883, "bond_order": 0.6, "charge": -0.75, "hydrogen_bonds_accepted": 0, "angle_from_the_leaving_atom": 104}, {"atoms": "Si2–Si3", "group": "SiH₃", "length_ang": 2.358, "bond_order": 0.94, "charge": 0.37, "angle_from_the_leaving_atom": 114}, {"atoms": "Si2–Si4", "group": "SiH₃", "length_ang": 2.353, "bond_order": 0.96, "charge": 0.41, "angle_from_the_leaving_atom": 112}, {"atoms": "Si2–O10", "group": "O(P)", "length_ang": 3.321, "bond_order": 0, "charge": -1.05, "hydrogen_bonds_accepted": 1, "angle_from_the_leaving_atom": 86}], "other_imaginary_modes_counted_as_real_per_cm": ["6i"]}, {"point": "intermediate 1", "what": "an adduct", "molecules": "Si₄H₁₅PN₂O₄ + 4 H₂O", "free_energy_at_25_C_kJ_per_mol": {"ωB97M-V": -9.5, "PBE0-D3(BJ)": -11.4, "r²SCAN-D4": -9.5, "LC-ωPBE-D3(BJ)": -16.1, "ωB97M-V in C-PCM": -2.9}, "energy_without_thermal_terms_by_ωB97M-V_kJ_per_mol": -82.5, "centre": "Si2", "centre's_charge": 0.93, "centre's_neighbours": [{"atoms": "Si2–N5", "group": "NH(Si), which leaves", "length_ang": 1.758, "bond_order": 0.77, "charge": -1.15, "hydrogen_bonds_accepted": 1}, {"atoms": "Si2–N1", "group": "NH₃", "length_ang": 2.117, "bond_order": 0.37, "charge": -0.77, "hydrogen_bonds_accepted": 0, "angle_from_the_leaving_atom": 89}, {"atoms": "Si2–Si3", "group": "SiH₃", "length_ang": 2.35, "bond_order": 0.94, "charge": 0.36, "angle_from_the_leaving_atom": 120}, {"atoms": "Si2–Si4", "group": "SiH₃", "length_ang": 2.351, "bond_order": 0.93, "charge": 0.35, "angle_from_the_leaving_atom": 119}, {"atoms": "Si2–O10", "group": "O(P)", "length_ang": 1.847, "bond_order": 0.45, "charge": -0.99, "hydrogen_bonds_accepted": 0, "angle_from_the_leaving_atom": 95}]}, {"point": "saddle 1", "what": "Between the two ends of its descents, H32 moves from O11 to N5.", "unstable_mode_per_cm": "965i", "that_mode_mostly_changes": ["N5–H32", "O11–H32"], "free_energy_at_25_C_kJ_per_mol": {"ωB97M-V": 4.7, "PBE0-D3(BJ)": -2.9, "r²SCAN-D4": -4.2, "LC-ωPBE-D3(BJ)": -5.5, "ωB97M-V in C-PCM": 10.6}, "energy_without_thermal_terms_by_ωB97M-V_kJ_per_mol": -66.1, "centre": "Si2", "centre's_charge": 0.88, "centre's_neighbours": [{"atoms": "Si2–N5", "group": "NH(Si), which leaves", "length_ang": 1.823, "bond_order": 0.69, "charge": -1.04, "hydrogen_bonds_accepted": 1}, {"atoms": "Si2–N1", "group": "NH₃", "length_ang": 2.101, "bond_order": 0.39, "charge": -0.77, "hydrogen_bonds_accepted": 0, "angle_from_the_leaving_atom": 88}, {"atoms": "Si2–Si3", "group": "SiH₃", "length_ang": 2.347, "bond_order": 0.95, "charge": 0.38, "angle_from_the_leaving_atom": 117}, {"atoms": "Si2–Si4", "group": "SiH₃", "length_ang": 2.353, "bond_order": 0.95, "charge": 0.37, "angle_from_the_leaving_atom": 118}, {"atoms": "Si2–O10", "group": "O(P)", "length_ang": 1.847, "bond_order": 0.46, "charge": -0.99, "hydrogen_bonds_accepted": 1, "angle_from_the_leaving_atom": 92}], "other_changing_bonds": [{"atoms": "N5–H32", "length_ang": 1.313, "bond_order": 0.4}, {"atoms": "O11–H32", "length_ang": 1.194, "bond_order": 0.44}]}, {"point": "intermediate 2", "what": "an adduct", "molecules": "Si₄H₁₅PN₂O₄ + 4 H₂O", "free_energy_at_25_C_kJ_per_mol": {"ωB97M-V": -26.4, "PBE0-D3(BJ)": -27.0, "r²SCAN-D4": -26.6, "LC-ωPBE-D3(BJ)": -34.1, "ωB97M-V in C-PCM": -14.2}, "energy_without_thermal_terms_by_ωB97M-V_kJ_per_mol": -107.4, "centre": "Si2", "centre's_charge": 0.91, "centre's_neighbours": [{"atoms": "Si2–N5", "group": "NH₂(Si), which leaves", "length_ang": 2.095, "bond_order": 0.39, "charge": -0.95, "hydrogen_bonds_accepted": 0}, {"atoms": "Si2–N1", "group": "NH₃", "length_ang": 2.012, "bond_order": 0.46, "charge": -0.77, "hydrogen_bonds_accepted": 0, "angle_from_the_leaving_atom": 174}, {"atoms": "Si2–Si3", "group": "SiH₃", "length_ang": 2.358, "bond_order": 0.95, "charge": 0.36, "angle_from_the_leaving_atom": 91}, {"atoms": "Si2–Si4", "group": "SiH₃", "length_ang": 2.353, "bond_order": 0.94, "charge": 0.36, "angle_from_the_leaving_atom": 90}, {"atoms": "Si2–O10", "group": "O(P)", "length_ang": 1.678, "bond_order": 0.67, "charge": -0.97, "hydrogen_bonds_accepted": 0, "angle_from_the_leaving_atom": 86}]}, {"point": "saddle 2", "what": "Between the two ends of its descents, Si2–O15 forms.", "unstable_mode_per_cm": "75i", "that_mode_mostly_changes": ["Si2–O15"], "free_energy_at_25_C_kJ_per_mol": {"ωB97M-V": 9.4, "PBE0-D3(BJ)": 11.7, "r²SCAN-D4": 9.6, "LC-ωPBE-D3(BJ)": 3.4, "ωB97M-V in C-PCM": 18.4}, "energy_without_thermal_terms_by_ωB97M-V_kJ_per_mol": -73.0, "centre": "Si2", "centre's_charge": 0.96, "centre's_neighbours": [{"atoms": "Si2–N5", "group": "NH₂(Si), which leaves", "length_ang": 2.009, "bond_order": 0.46, "charge": -0.92, "hydrogen_bonds_accepted": 0}, {"atoms": "Si2–N1", "group": "NH₃", "length_ang": 1.993, "bond_order": 0.48, "charge": -0.74, "hydrogen_bonds_accepted": 0, "angle_from_the_leaving_atom": 168}, {"atoms": "Si2–Si3", "group": "SiH₃", "length_ang": 2.38, "bond_order": 0.9, "charge": 0.31, "angle_from_the_leaving_atom": 91}, {"atoms": "Si2–Si4", "group": "SiH₃", "length_ang": 2.367, "bond_order": 0.91, "charge": 0.32, "angle_from_the_leaving_atom": 95}, {"atoms": "Si2–O10", "group": "O(P)", "length_ang": 1.7, "bond_order": 0.6, "charge": -0.98, "hydrogen_bonds_accepted": 0, "angle_from_the_leaving_atom": 87}, {"atoms": "Si2–O15", "group": "OH₂", "length_ang": 2.49, "bond_order": 0.12, "charge": -0.75, "hydrogen_bonds_accepted": 0, "angle_from_the_leaving_atom": 85}]}, {"point": "intermediate 3", "what": "an adduct", "molecules": "Si₄H₁₇PN₂O₅ + 3 H₂O", "free_energy_at_25_C_kJ_per_mol": {"ωB97M-V": 4.1, "PBE0-D3(BJ)": 3.1, "r²SCAN-D4": 1.4, "LC-ωPBE-D3(BJ)": -2.8, "ωB97M-V in C-PCM": 15.5}, "energy_without_thermal_terms_by_ωB97M-V_kJ_per_mol": -85.5, "centre": "Si2", "centre's_charge": 1.03, "centre's_neighbours": [{"atoms": "Si2–N5", "group": "NH₂(Si), which leaves", "length_ang": 2.044, "bond_order": 0.43, "charge": -0.92, "hydrogen_bonds_accepted": 0}, {"atoms": "Si2–N1", "group": "NH₃", "length_ang": 1.991, "bond_order": 0.47, "charge": -0.74, "hydrogen_bonds_accepted": 0, "angle_from_the_leaving_atom": 174}, {"atoms": "Si2–Si3", "group": "SiH₃", "length_ang": 2.405, "bond_order": 0.85, "charge": 0.24, "angle_from_the_leaving_atom": 91}, {"atoms": "Si2–Si4", "group": "SiH₃", "length_ang": 2.403, "bond_order": 0.85, "charge": 0.27, "angle_from_the_leaving_atom": 92}, {"atoms": "Si2–O10", "group": "O(P)", "length_ang": 1.767, "bond_order": 0.51, "charge": -1.0, "hydrogen_bonds_accepted": 0, "angle_from_the_leaving_atom": 88}, {"atoms": "Si2–O15", "group": "OH₂", "length_ang": 1.912, "bond_order": 0.38, "charge": -0.71, "hydrogen_bonds_accepted": 0, "angle_from_the_leaving_atom": 86}]}, {"point": "saddle 3", "what": "Between the two ends of its descents, H38 moves from O15 to O11.", "unstable_mode_per_cm": "662i", "that_mode_mostly_changes": ["O15–H38", "O11–H38"], "free_energy_at_25_C_kJ_per_mol": {"ωB97M-V": -3.5, "PBE0-D3(BJ)": -5.9, "r²SCAN-D4": -9.3, "LC-ωPBE-D3(BJ)": -11.2, "ωB97M-V in C-PCM": 7.5}, "energy_without_thermal_terms_by_ωB97M-V_kJ_per_mol": -83.0, "note": "By ωB97M-V, with the thermal terms, it lies under a neighbouring minimum, and so is no barrier from that side.", "centre": "Si2", "centre's_charge": 1.05, "centre's_neighbours": [{"atoms": "Si2–N5", "group": "NH₂(Si), which leaves", "length_ang": 2.04, "bond_order": 0.42, "charge": -0.92, "hydrogen_bonds_accepted": 0}, {"atoms": "Si2–N1", "group": "NH₃", "length_ang": 1.998, "bond_order": 0.46, "charge": -0.74, "hydrogen_bonds_accepted": 0, "angle_from_the_leaving_atom": 175}, {"atoms": "Si2–Si3", "group": "SiH₃", "length_ang": 2.415, "bond_order": 0.83, "charge": 0.21, "angle_from_the_leaving_atom": 92}, {"atoms": "Si2–Si4", "group": "SiH₃", "length_ang": 2.41, "bond_order": 0.84, "charge": 0.26, "angle_from_the_leaving_atom": 91}, {"atoms": "Si2–O10", "group": "O(P)", "length_ang": 1.821, "bond_order": 0.46, "charge": -1.0, "hydrogen_bonds_accepted": 0, "angle_from_the_leaving_atom": 87}, {"atoms": "Si2–O15", "group": "OH", "length_ang": 1.809, "bond_order": 0.48, "charge": -0.79, "hydrogen_bonds_accepted": 1, "angle_from_the_leaving_atom": 86}], "other_changing_bonds": [{"atoms": "O11–H38", "length_ang": 1.173, "bond_order": 0.45}, {"atoms": "O15–H38", "length_ang": 1.239, "bond_order": 0.38}]}, {"point": "intermediate 4", "what": "an adduct", "molecules": "Si₄H₁₇PN₂O₅ + 3 H₂O", "free_energy_at_25_C_kJ_per_mol": {"ωB97M-V": -11.0, "PBE0-D3(BJ)": -10.4, "r²SCAN-D4": -11.9, "LC-ωPBE-D3(BJ)": -17.1, "ωB97M-V in C-PCM": -8.2}, "energy_without_thermal_terms_by_ωB97M-V_kJ_per_mol": -92.3, "centre": "Si2", "centre's_charge": 1.06, "centre's_neighbours": [{"atoms": "Si2–N5", "group": "NH₂(Si), which leaves", "length_ang": 2.019, "bond_order": 0.44, "charge": -0.93, "hydrogen_bonds_accepted": 0}, {"atoms": "Si2–N1", "group": "NH₃", "length_ang": 2.008, "bond_order": 0.45, "charge": -0.74, "hydrogen_bonds_accepted": 0, "angle_from_the_leaving_atom": 175}, {"atoms": "Si2–Si3", "group": "SiH₃", "length_ang": 2.421, "bond_order": 0.83, "charge": 0.21, "angle_from_the_leaving_atom": 92}, {"atoms": "Si2–Si4", "group": "SiH₃", "length_ang": 2.412, "bond_order": 0.84, "charge": 0.26, "angle_from_the_leaving_atom": 91}, {"atoms": "Si2–O10", "group": "O(P)", "length_ang": 1.837, "bond_order": 0.43, "charge": -0.99, "hydrogen_bonds_accepted": 0, "angle_from_the_leaving_atom": 87}, {"atoms": "Si2–O15", "group": "OH", "length_ang": 1.784, "bond_order": 0.51, "charge": -0.85, "hydrogen_bonds_accepted": 1, "angle_from_the_leaving_atom": 88}]}, {"point": "saddle 4", "what": "Between the two ends of its descents, Si2–O10 breaks.", "unstable_mode_per_cm": "95i", "that_mode_mostly_changes": ["Si2–O10"], "free_energy_at_25_C_kJ_per_mol": {"ωB97M-V": 10.5, "PBE0-D3(BJ)": 15.4, "r²SCAN-D4": 12.6, "LC-ωPBE-D3(BJ)": 6.4, "ωB97M-V in C-PCM": 21.9}, "energy_without_thermal_terms_by_ωB97M-V_kJ_per_mol": -75.2, "centre": "Si2", "centre's_charge": 0.99, "centre's_neighbours": [{"atoms": "Si2–N5", "group": "NH₂(Si), which leaves", "length_ang": 2.012, "bond_order": 0.46, "charge": -0.92, "hydrogen_bonds_accepted": 0}, {"atoms": "Si2–N1", "group": "NH₃", "length_ang": 2.006, "bond_order": 0.46, "charge": -0.74, "hydrogen_bonds_accepted": 0, "angle_from_the_leaving_atom": 170}, {"atoms": "Si2–Si3", "group": "SiH₃", "length_ang": 2.382, "bond_order": 0.88, "charge": 0.26, "angle_from_the_leaving_atom": 96}, {"atoms": "Si2–Si4", "group": "SiH₃", "length_ang": 2.375, "bond_order": 0.9, "charge": 0.33, "angle_from_the_leaving_atom": 90}, {"atoms": "Si2–O10", "group": "O(P)", "length_ang": 2.309, "bond_order": 0.18, "charge": -1.05, "hydrogen_bonds_accepted": 0, "angle_from_the_leaving_atom": 90}, {"atoms": "Si2–O15", "group": "OH", "length_ang": 1.717, "bond_order": 0.61, "charge": -0.86, "hydrogen_bonds_accepted": 1, "angle_from_the_leaving_atom": 85}]}, {"point": "intermediate 5", "what": "an adduct", "molecules": "Si₄H₁₅N₂O⁺ + H₂PO₄⁻ + 3 H₂O", "free_energy_at_25_C_kJ_per_mol": {"ωB97M-V": -10.3, "PBE0-D3(BJ)": -13.0, "r²SCAN-D4": -14.6, "LC-ωPBE-D3(BJ)": -16.4, "ωB97M-V in C-PCM": 1.5}, "energy_without_thermal_terms_by_ωB97M-V_kJ_per_mol": -92.2, "centre": "Si2", "centre's_charge": 0.93, "centre's_neighbours": [{"atoms": "Si2–N5", "group": "NH₂(Si), which leaves", "length_ang": 2.204, "bond_order": 0.33, "charge": -0.95, "hydrogen_bonds_accepted": 0}, {"atoms": "Si2–N1", "group": "NH₃", "length_ang": 1.987, "bond_order": 0.47, "charge": -0.77, "hydrogen_bonds_accepted": 0, "angle_from_the_leaving_atom": 176}, {"atoms": "Si2–Si3", "group": "SiH₃", "length_ang": 2.357, "bond_order": 0.94, "charge": 0.35, "angle_from_the_leaving_atom": 90}, {"atoms": "Si2–Si4", "group": "SiH₃", "length_ang": 2.358, "bond_order": 0.94, "charge": 0.35, "angle_from_the_leaving_atom": 88}, {"atoms": "Si2–O15", "group": "OH", "length_ang": 1.657, "bond_order": 0.75, "charge": -0.89, "hydrogen_bonds_accepted": 1, "angle_from_the_leaving_atom": 86}]}, {"point": "held point 2", "what": "No lower saddle was found for this part, in which Si2–N5 breaks. In its place this is the structure relaxed with Si2–N5 held apart, from which DFT falls to the bonded side when it's let go.", "force_left_on_that_bond_eV_per_ang": 0.15, "free_energy_at_25_C_kJ_per_mol": {"ωB97M-V": -7.3, "PBE0-D3(BJ)": -9.2, "r²SCAN-D4": -11.9, "LC-ωPBE-D3(BJ)": -11.2, "ωB97M-V in C-PCM": 3.3}, "energy_without_thermal_terms_by_ωB97M-V_kJ_per_mol": -76.8, "centre": "Si2", "centre's_charge": 0.95, "centre's_neighbours": [{"atoms": "Si2–N5", "group": "NH₂(Si), which leaves", "length_ang": 3.415, "bond_order": 0, "charge": -1.03, "hydrogen_bonds_accepted": 0}, {"atoms": "Si2–N1", "group": "NH₃", "length_ang": 1.873, "bond_order": 0.59, "charge": -0.77, "hydrogen_bonds_accepted": 0, "angle_from_the_leaving_atom": 175}, {"atoms": "Si2–Si3", "group": "SiH₃", "length_ang": 2.354, "bond_order": 0.96, "charge": 0.37, "angle_from_the_leaving_atom": 80}, {"atoms": "Si2–Si4", "group": "SiH₃", "length_ang": 2.356, "bond_order": 0.95, "charge": 0.37, "angle_from_the_leaving_atom": 69}, {"atoms": "Si2–O15", "group": "OH", "length_ang": 1.632, "bond_order": 0.83, "charge": -0.89, "hydrogen_bonds_accepted": 1, "angle_from_the_leaving_atom": 81}]}, {"point": "the products' complex", "molecules": "Si₃H₁₀NO⁺ + H₂PO₄⁻ + SiH₅N + 3 H₂O", "free_energy_at_25_C_kJ_per_mol": {"ωB97M-V": -25.8, "PBE0-D3(BJ)": -34.3, "r²SCAN-D4": -38.2, "LC-ωPBE-D3(BJ)": -30.8, "ωB97M-V in C-PCM": -20.4}, "energy_without_thermal_terms_by_ωB97M-V_kJ_per_mol": -90.7, "centre": "Si2", "centre's_charge": 0.96, "centre's_neighbours": [{"atoms": "Si2–N5", "group": "NH₂(Si), which leaves", "length_ang": 7.4, "bond_order": 0, "charge": -0.99, "hydrogen_bonds_accepted": 1}, {"atoms": "Si2–N1", "group": "NH₃", "length_ang": 1.848, "bond_order": 0.61, "charge": -0.79, "hydrogen_bonds_accepted": 0}, {"atoms": "Si2–Si3", "group": "SiH₃", "length_ang": 2.356, "bond_order": 0.94, "charge": 0.36}, {"atoms": "Si2–Si4", "group": "SiH₃", "length_ang": 2.349, "bond_order": 0.96, "charge": 0.39}, {"atoms": "Si2–O7", "group": "OH", "length_ang": 1.635, "bond_order": 0.84, "charge": -0.92, "hydrogen_bonds_accepted": 0}]}], "net_reaction": {"about": "That bond's reaction with the neutral reagent, between separate molecules in the continuum with no explicit water, each at 1 mol/L but for water, which is pure. Against eight measured equilibria, ωB97M-V's net reactions are 28 kJ/mol (109%) too favourable for the four in which HF replaces a borate's OH, and 6 (47%) off on average for the rest.", "smiles": "N[Si]([SiH3])([SiH3])N[SiH3] + O >> N[SiH3] + N[Si](O)([SiH3])[SiH3]", "free_energy_at_25_C_kJ_per_mol": {"ωB97M-V": -35.7, "PBE0-D3(BJ)": -31.1, "r²SCAN-D4": -38.2, "LC-ωPBE-D3(BJ)": -29.9, "CCSD(T)": -33.0, "ωB97M-V in C-PCM": -40.4}, "energy_without_thermal_terms_by_ωB97M-V_kJ_per_mol": -18.9}, "other_saddles_or_held_points": {"about": "These are the structures' own B3LYP-D4 energies, with no thermal terms, above the reactants' complex. None is on the paths above.", "list": [{"between": ["intermediate 5", "an adduct"], "is_a_saddle": true, "energy_kJ_per_mol": 30.3, "changing_bonds_ang": ["N–H 1.43", "O–H 1.11"]}, {"between": ["intermediate 5", "an adduct"], "is_a_saddle": true, "energy_kJ_per_mol": 33.0, "changing_bonds_ang": ["N–H 1.23", "O–H 1.46", "O–H 1.27", "O–H 1.05"]}, {"between": ["the reactants' complex", "an adduct"], "is_a_saddle": false, "energy_kJ_per_mol": 36.3, "changing_bonds_ang": ["Si–O 3.37"]}]}, "starts_in_the_search": 9897, "series": ["Si–NHSiH₃, with NH₂ or SiH₃ on the centre, in which what changes is the number of SiH₃ groups on the centre", "Si(SiH₃)₂(NH₂)–NHSiH₃ with each etchant"], "structures_ang": {"the separate cluster": ["N -0.532 1.493 1.473", "Si 0.172 0.334 0.401", "Si 2.410 0.087 1.067", "Si 0.047 1.306 -1.734", "N -0.522 -1.265 0.351", "Si -1.806 -1.886 -0.625", "H -1.453 1.881 1.271", "H -0.401 1.407 2.481", "H 3.145 -0.797 0.121", "H 2.504 -0.526 2.422", "H 3.114 1.398 1.110", "H 0.355 0.331 -2.816", "H -1.292 1.896 -2.008", "H 1.046 2.408 -1.817", "H -0.209 -1.891 1.097", "H -1.427 -3.164 -1.283", "H -2.103 -0.870 -1.664", "H -3.049 -2.144 0.152"], "the reactants' complex": ["N -0.868 -1.012 2.085", "Si 0.879 -0.982 1.462", "Si 1.207 -3.064 0.422", "Si 2.236 -0.657 3.353", "N 0.971 0.307 0.342", "Si 1.752 1.849 0.461", "O 1.072 1.808 -3.562", "O -1.324 -0.090 -1.595", "P -1.912 1.302 -1.579", "O -2.718 1.708 -0.385", "O -0.766 2.385 -1.774", "O -2.811 1.374 -2.917", "O -1.821 1.619 2.165", "O 0.650 -0.860 -3.260", "O -2.444 -1.973 -0.040", "H -0.994 -1.548 2.953", "H -1.227 -0.036 2.250", "H 0.677 -4.169 1.262", "H 0.533 -3.085 -0.901", "H 2.667 -3.260 0.225", "H 3.663 -0.651 2.951", "H 1.992 -1.798 4.274", "H 1.902 0.611 4.049", "H 0.366 0.178 -0.480", "H 2.792 1.725 1.513", "H 2.394 2.200 -0.828", "H 0.839 2.953 0.848", "H 1.930 2.070 -3.193", "H 1.057 0.817 -3.509", "H -1.512 -1.434 1.370", "H -2.063 -1.323 -0.688", "H -0.073 2.175 -2.478", "H -2.157 1.677 1.231", "H -2.594 1.786 2.724", "H 1.310 -1.316 -2.716", "H -0.091 -0.644 -2.637", "H -2.212 -2.848 -0.385", "H -3.301 2.208 -3.016"], "held point 1": ["N -1.834 -3.285 -1.243", "Si -0.802 -1.827 -0.648", "Si -0.147 -2.414 1.539", "Si 0.944 -1.660 -2.217", "N -1.881 -0.499 -0.731", "Si -3.485 -0.304 -0.101", "O 3.946 -0.101 1.059", "O 0.953 2.680 1.129", "P 1.053 1.810 -0.218", "O 1.521 0.419 0.121", "O -0.236 1.913 -0.995", "O 2.164 2.605 -1.033", "O -1.208 1.909 2.511", "O -2.303 3.073 0.293", "O 4.624 2.255 -0.115", "H -2.230 -3.121 -2.180", "H -2.630 -3.505 -0.627", "H -0.999 -3.510 2.077", "H -0.312 -1.215 2.400", "H 1.271 -2.854 1.565", "H 2.246 -1.999 -1.597", "H 0.670 -2.656 -3.292", "H 0.977 -0.313 -2.829", "H 3.921 -0.050 2.026", "H -4.167 -1.619 -0.203", "H -3.514 0.115 1.325", "H -4.213 0.709 -0.902", "H 5.271 2.097 -0.820", "H 3.006 0.059 0.762", "H -1.280 -4.151 -1.309", "H -1.800 2.238 1.792", "H -1.373 0.388 -0.906", "H -1.275 0.942 2.473", "H 3.107 2.482 -0.702", "H -3.125 2.945 -0.203", "H -1.580 2.688 -0.269", "H 4.514 1.381 0.344", "H 0.207 2.376 1.723"], "intermediate 1": ["N -1.385 -2.816 -0.502", "Si -0.126 -1.120 -0.361", "Si 0.461 -1.740 1.828", "Si 1.132 -1.852 -2.207", "N -1.529 -0.096 -0.634", "Si -2.831 -0.284 -1.771", "O -2.702 0.072 1.994", "O 2.184 2.322 0.760", "P 1.200 1.809 -0.360", "O 1.055 0.286 -0.162", "O -0.107 2.534 -0.388", "O 1.986 2.073 -1.698", "O 1.137 2.285 3.140", "O -1.345 2.519 2.116", "O 4.210 0.726 -2.007", "H -0.849 -3.656 -0.262", "H -1.789 -3.013 -1.424", "H 1.901 -2.121 1.858", "H -0.312 -2.892 2.373", "H 0.282 -0.588 2.748", "H 2.567 -1.985 -1.828", "H 0.698 -3.153 -2.790", "H 1.053 -0.824 -3.282", "H -2.386 -0.064 1.067", "H -2.369 -0.862 -3.062", "H -3.875 -1.194 -1.235", "H -3.419 1.054 -2.010", "H 4.064 -0.222 -1.850", "H -3.665 0.152 1.920", "H -2.168 -2.781 0.160", "H 0.177 2.370 2.886", "H -1.263 0.894 -0.560", "H 1.345 3.089 3.640", "H 2.844 1.549 -1.806", "H -1.863 1.681 2.147", "H -0.994 2.556 1.197", "H 4.872 0.985 -1.345", "H 1.807 2.308 1.707"], "saddle 1": ["N -0.230 -3.352 -1.810", "Si 0.106 -1.502 -0.873", "Si 1.897 -2.407 0.344", "Si -2.135 -1.433 -0.159", "N 0.497 -0.821 -2.519", "Si -0.807 -0.127 -3.520", "O -2.453 1.951 2.314", "O 2.362 1.540 0.707", "P 1.326 1.356 -0.358", "O 0.379 0.132 -0.057", "O 1.894 1.104 -1.774", "O 0.392 2.623 -0.493", "O 1.536 2.350 3.124", "O -0.324 0.283 2.758", "O -0.421 3.719 1.714", "H -1.000 -3.343 -2.488", "H -0.468 -4.075 -1.122", "H 3.134 -1.671 -0.031", "H 1.653 -2.198 1.794", "H 2.118 -3.857 0.102", "H -2.168 -1.447 1.324", "H -2.934 -2.583 -0.659", "H -2.766 -0.173 -0.631", "H 1.054 -1.481 -3.075", "H -0.228 0.196 -4.841", "H -1.914 -1.103 -3.656", "H -1.280 1.086 -2.824", "H -2.943 2.103 3.135", "H -1.761 1.279 2.544", "H 0.591 -3.703 -2.316", "H 0.263 3.403 2.346", "H 1.299 0.181 -2.243", "H 1.969 2.076 2.272", "H 2.248 2.564 3.745", "H 0.334 0.940 3.073", "H -0.075 0.142 1.823", "H -1.226 3.195 1.951", "H 0.080 3.053 0.379"], "intermediate 2": ["N 0.252 -1.548 -1.145", "Si -1.033 -0.093 -0.619", "Si -1.704 0.114 -2.870", "Si -2.252 -1.474 0.844", "N -2.212 1.550 -0.069", "Si -1.668 3.124 -0.747", "O 1.736 -2.721 1.188", "O 0.940 2.065 2.022", "P 1.243 0.846 1.205", "O 0.262 0.815 -0.060", "O 2.645 0.689 0.674", "O 0.807 -0.418 2.074", "O 4.149 -1.549 0.954", "O -1.683 2.082 2.763", "O 2.653 -0.048 -1.992", "H -0.168 -2.275 -1.733", "H 1.055 -1.145 -1.660", "H -0.573 0.557 -3.727", "H -2.134 -1.232 -3.339", "H -2.838 1.060 -3.033", "H -2.473 -0.803 2.150", "H -3.585 -1.742 0.237", "H -1.573 -2.776 1.069", "H -2.172 1.632 0.968", "H -0.912 2.857 -1.989", "H -0.817 3.783 0.258", "H -2.863 3.941 -1.053", "H 2.695 -2.479 1.098", "H 1.695 -3.482 1.786", "H 0.669 -2.043 -0.340", "H 3.654 -0.695 0.853", "H -3.194 1.366 -0.304", "H 4.605 -1.679 0.109", "H 1.163 -1.311 1.785", "H -0.710 2.092 2.570", "H -1.826 1.266 3.265", "H 3.458 -0.565 -2.143", "H 2.709 0.238 -1.049"], "saddle 2": ["N 0.417 -1.757 -0.854", "Si -0.849 -0.246 -0.560", "Si -1.334 -0.208 -2.890", "Si -2.629 -1.552 0.290", "N -1.765 1.522 -0.299", "Si -1.033 3.090 -0.821", "O 2.176 -2.824 1.368", "O 0.740 1.704 2.655", "P 1.187 0.568 1.780", "O -0.014 0.090 0.882", "O 2.388 0.827 0.890", "O 1.472 -0.670 2.745", "O 3.786 -1.252 -0.123", "O -1.923 2.136 2.530", "O 1.059 1.127 -1.383", "H 0.037 -2.494 -1.457", "H 1.278 -1.428 -1.303", "H -0.191 0.118 -3.789", "H -1.815 -1.565 -3.286", "H -2.433 0.751 -3.197", "H -2.973 -1.181 1.693", "H -3.870 -1.384 -0.521", "H -2.300 -3.006 0.282", "H -1.943 1.623 0.725", "H -0.784 3.043 -2.273", "H 0.168 3.344 -0.013", "H -2.060 4.119 -0.530", "H 2.898 -2.412 0.826", "H 2.578 -3.563 1.849", "H 0.719 -2.215 0.017", "H 4.717 -1.155 0.128", "H -2.697 1.458 -0.729", "H 3.329 -0.452 0.249", "H 1.739 -1.514 2.272", "H -0.950 1.971 2.649", "H -2.360 1.450 3.055", "H 1.502 0.859 -2.201", "H 1.735 1.077 -0.657"], "intermediate 3": ["N -0.042 -1.724 -0.450", "Si -1.072 -0.029 -0.268", "Si -1.614 -0.057 -2.612", "Si -3.079 -1.142 0.446", "N -1.927 1.816 -0.060", "Si -1.084 3.289 -0.682", "O 1.911 -2.546 1.718", "O -0.114 1.609 3.392", "P 0.466 0.611 2.444", "O -0.620 0.073 1.437", "O 1.659 1.085 1.607", "O 0.896 -0.667 3.300", "O 3.438 -0.636 0.519", "O 2.336 -0.451 -1.976", "O 0.545 0.917 -0.652", "H -0.630 -2.498 -0.774", "H 0.730 -1.654 -1.124", "H -2.837 0.762 -2.879", "H -0.584 0.416 -3.588", "H -1.960 -1.450 -3.034", "H -2.785 -2.448 1.115", "H -3.846 -0.332 1.442", "H -4.056 -1.464 -0.642", "H -2.109 1.929 0.945", "H -0.741 3.051 -2.095", "H 0.087 3.547 0.172", "H -2.050 4.407 -0.577", "H 2.624 -2.020 1.280", "H 2.342 -3.313 2.124", "H 0.388 -2.034 0.432", "H 4.354 -0.444 0.771", "H -2.861 1.773 -0.486", "H 2.874 0.041 0.981", "H 1.279 -1.413 2.752", "H 2.920 -0.525 -1.181", "H 2.876 -0.057 -2.678", "H 1.177 0.499 -1.311", "H 1.107 1.078 0.194"], "saddle 3": ["N -0.035 -1.698 -0.439", "Si -1.060 0.000 -0.203", "Si -1.788 -0.054 -2.505", "Si -2.995 -1.170 0.631", "N -1.960 1.806 0.105", "Si -1.157 3.274 -0.570", "O 2.076 -2.544 1.583", "O 0.180 1.596 3.443", "P 0.615 0.589 2.437", "O -0.547 0.055 1.543", "O 1.703 1.097 1.433", "O 1.214 -0.659 3.212", "O 3.463 -0.656 0.177", "O 2.327 0.030 -2.270", "O 0.431 0.945 -0.594", "H -0.623 -2.472 -0.762", "H 0.722 -1.611 -1.125", "H -3.040 0.746 -2.698", "H -0.844 0.428 -3.563", "H -2.149 -1.449 -2.911", "H -3.719 -0.400 1.690", "H -4.038 -1.498 -0.393", "H -2.638 -2.483 1.256", "H -2.065 1.907 1.123", "H -0.881 3.038 -1.999", "H 0.043 3.571 0.229", "H -2.133 4.383 -0.435", "H 2.730 -2.029 1.052", "H 2.563 -3.281 1.981", "H 0.416 -2.018 0.428", "H 4.407 -0.498 0.335", "H -2.923 1.758 -0.247", "H 2.984 0.022 0.709", "H 1.540 -1.408 2.626", "H 2.163 -0.749 -2.823", "H 2.841 -0.300 -1.495", "H 1.000 0.638 -1.346", "H 1.177 1.093 0.385"], "intermediate 4": ["N 0.400 -1.815 -0.908", "Si -0.671 -0.134 -0.668", "Si -1.552 -0.291 -2.917", "Si -2.495 -1.376 0.306", "N -1.632 1.609 -0.327", "Si -0.836 3.112 -0.911", "O 2.178 -2.798 1.381", "O 0.808 1.669 2.760", "P 1.142 0.507 1.888", "O -0.040 -0.026 1.055", "O 2.295 0.832 0.842", "O 1.682 -0.663 2.791", "O 4.028 -1.307 0.089", "O -1.815 2.391 2.499", "O 0.764 0.814 -1.141", "H -0.135 -2.580 -1.328", "H 1.209 -1.661 -1.519", "H -0.699 0.216 -4.043", "H -1.868 -1.708 -3.279", "H -2.848 0.447 -3.049", "H -3.157 -0.648 1.433", "H -3.606 -1.720 -0.639", "H -2.054 -2.688 0.878", "H -1.783 1.721 0.696", "H -0.559 2.984 -2.354", "H 0.364 3.372 -0.098", "H -1.814 4.209 -0.704", "H 2.946 -2.439 0.866", "H 2.497 -3.592 1.836", "H 0.783 -2.176 -0.024", "H 3.513 -0.507 0.326", "H -2.577 1.553 -0.724", "H 3.995 -1.346 -0.880", "H 1.867 -1.531 2.302", "H -0.875 2.140 2.673", "H -2.339 1.784 3.043", "H 1.034 0.749 -2.068", "H 1.849 0.901 -0.084"], "saddle 4": ["N -0.175 -2.029 -0.797", "Si -0.870 -0.174 -0.484", "Si -2.046 -0.092 -2.554", "Si -2.552 -1.004 0.972", "N -1.309 1.708 0.074", "Si -0.543 3.050 -0.854", "O 2.707 -1.035 -1.969", "O 1.148 0.768 3.536", "P 1.374 0.043 2.242", "O 0.155 -0.534 1.553", "O 2.086 1.025 1.198", "O 2.438 -1.110 2.528", "O -0.854 2.518 2.859", "O 3.070 -2.514 0.372", "O 0.663 0.475 -0.905", "H -0.916 -2.732 -0.872", "H 0.410 -2.138 -1.632", "H -3.095 0.971 -2.563", "H -1.194 0.148 -3.758", "H -2.761 -1.380 -2.805", "H -3.884 -1.082 0.290", "H -2.268 -2.386 1.455", "H -2.765 -0.139 2.166", "H -1.091 1.846 1.085", "H -0.594 2.723 -2.291", "H 0.828 3.258 -0.359", "H -1.358 4.262 -0.597", "H 2.599 -1.565 -2.775", "H 3.469 -0.461 -2.147", "H 0.405 -2.286 0.008", "H -0.154 1.911 3.208", "H -2.330 1.815 0.032", "H -1.657 2.279 3.345", "H 2.664 -1.651 1.711", "H 2.528 -3.312 0.280", "H 2.936 -2.013 -0.466", "H 1.302 -0.088 -1.396", "H 1.630 0.923 0.306"], "intermediate 5": ["N -0.161 -2.107 -0.923", "Si -1.232 -0.467 -0.593", "Si -2.500 -0.785 -2.553", "Si -2.183 -1.279 1.405", "N -2.281 1.437 -0.229", "Si -1.829 2.716 -1.398", "O 1.757 -1.962 1.245", "O 0.951 2.129 3.915", "P 1.254 1.347 2.680", "O 0.715 1.885 1.371", "O 2.850 1.203 2.567", "O 0.719 -0.147 2.907", "O 3.676 -0.219 0.429", "O 2.496 0.244 -1.941", "O 0.155 0.440 -0.642", "H -0.701 -2.979 -0.945", "H 0.358 -2.061 -1.807", "H -1.656 -0.641 -3.770", "H -3.031 -2.176 -2.531", "H -3.646 0.155 -2.650", "H -1.395 -2.390 1.999", "H -2.368 -0.204 2.410", "H -3.531 -1.811 1.058", "H -2.031 1.730 0.723", "H -2.966 3.649 -1.564", "H -1.528 2.068 -2.692", "H -0.648 3.421 -0.868", "H 2.554 -1.462 0.938", "H 2.094 -2.748 1.702", "H 0.553 -2.200 -0.174", "H 4.621 -0.416 0.345", "H -3.295 1.278 -0.211", "H 3.166 0.735 1.746", "H 1.077 -0.835 2.276", "H 2.666 1.101 -2.360", "H 3.349 0.010 -0.484", "H 1.589 0.320 -1.546", "H 0.383 1.022 0.164"], "held point 2": ["N 0.051 -2.360 -0.734", "Si -1.007 -0.816 -0.650", "Si -2.298 -0.942 -2.615", "Si -2.223 -0.976 1.362", "N -3.042 1.892 -0.219", "Si -2.193 2.967 -1.272", "O 2.008 -2.119 1.241", "O 1.002 1.931 3.879", "P 1.338 1.149 2.653", "O 0.787 1.659 1.337", "O 2.937 1.061 2.543", "O 0.857 -0.361 2.890", "O 3.770 -0.276 0.354", "O 2.536 0.314 -1.963", "O 0.110 0.372 -0.711", "H -0.484 -3.232 -0.623", "H 0.551 -2.440 -1.629", "H -1.492 -0.511 -3.787", "H -2.705 -2.360 -2.805", "H -3.514 -0.103 -2.509", "H -1.795 -2.187 2.112", "H -2.048 0.221 2.212", "H -3.657 -1.135 1.008", "H -3.119 2.151 0.764", "H -2.959 4.180 -1.680", "H -1.839 2.243 -2.518", "H -0.967 3.419 -0.574", "H 2.759 -1.567 0.900", "H 2.405 -2.897 1.661", "H 0.791 -2.353 0.013", "H 4.720 -0.423 0.230", "H -3.922 1.487 -0.537", "H 3.267 0.625 1.709", "H 1.254 -1.037 2.272", "H 2.716 1.194 -2.328", "H 3.404 -0.008 -0.534", "H 1.618 0.365 -1.603", "H 0.384 0.875 0.149"], "the products' complex": ["N -1.542 1.204 0.543", "Si -1.461 2.599 -0.668", "Si -2.539 1.805 -2.606", "Si -2.455 4.462 0.360", "N 1.682 -4.068 -1.324", "Si 2.687 -4.285 0.098", "O 0.137 2.878 -0.868", "O 1.750 -1.553 -2.272", "P 1.262 -0.465 -1.227", "O -0.128 -0.792 -0.717", "O 2.306 -0.608 -0.031", "O 1.410 0.879 -1.897", "O -0.682 -2.200 1.516", "O 1.336 -0.525 2.394", "O 0.116 1.972 2.751", "H -1.041 0.370 0.132", "H -1.046 1.450 1.426", "H -1.767 0.693 -3.215", "H -3.904 1.329 -2.261", "H -2.646 2.922 -3.580", "H -3.867 4.145 0.694", "H -2.418 5.610 -0.580", "H -1.718 4.811 1.602", "H 1.974 -4.612 -2.141", "H 2.019 -3.593 1.221", "H 2.887 -5.714 0.458", "H 4.010 -3.680 -0.181", "H 0.689 -4.264 -1.172", "H 0.682 2.130 -1.287", "H 1.720 -2.511 -1.911", "H -2.496 0.911 0.788", "H 1.921 -0.538 0.904", "H -0.335 -3.103 1.468", "H -0.480 -1.796 0.633", "H 0.579 -1.142 2.254", "H 0.927 0.351 2.571", "H -0.236 2.198 3.627", "H 0.668 2.729 2.497"]}, "run_times": ["search by a learned potential (OrbMol-v2) plus a model of solvation (38 atoms): 1,300 s on 32 vCPUs (AMD EPYC).", "convergence of saddles, with the descents to their ends, by B3LYP-D4 in C-PCM water, in PySCF, 11 runs (38 atoms): 599 to 3,512 s each on 16 vCPUs (AMD EPYC, Intel Xeon).", "relaxation of the lowest candidates by B3LYP-D4 in C-PCM water, in PySCF, 8 runs (38 atoms): 86 to 1,237 s each on 16 vCPUs (AMD EPYC, Intel Xeon).", "vibrations by B3LYP-D4 in C-PCM water, in PySCF, 28 runs (38 atoms): 798 to 1,355 s each on 32 vCPUs (AMD EPYC, Intel Xeon).", "def2-TZVPD single points in PySCF, in four functionals in SMD water, and in ωB97M-V also in C-PCM and a vacuum, 18 runs (38 atoms): 1,110 to 2,338 s each on 8 vCPUs (AMD EPYC, Intel Xeon).", "search by a learned potential (OrbMol-v2) plus a model of solvation, 7 runs (14 to 38 atoms): 52 to 1,652 s each on 16 vCPUs (AMD EPYC, Intel Xeon).", "relaxed scan of a bond by B3LYP-D4 in C-PCM water, in PySCF (38 atoms): 5,069 s on 16 vCPUs (Intel Xeon).", "relaxation of the lowest candidates by B3LYP-D4 in C-PCM water, in PySCF, 3 runs (18 to 20 atoms): 146 to 237 s each on 8 vCPUs (AMD EPYC).", "vibrations by B3LYP-D4 in C-PCM water, in PySCF, 5 runs (14 to 20 atoms): 95 to 352 s each on 16 vCPUs (AMD EPYC, Intel Xeon).", "def2-TZVPD single points in PySCF, in four functionals in SMD water, and in ωB97M-V also in C-PCM and a vacuum, 7 runs (3 to 20 atoms): 18 to 464 s each on 4 vCPUs (AMD EPYC, Intel Xeon).", "search by a learned potential (OrbMol-v2) plus a model of solvation, 2 runs (3 to 7 atoms): 10 to 22 s each on 4 vCPUs (AMD EPYC).", "relaxation of the lowest candidates by B3LYP-D4 in C-PCM water, in PySCF, 4 runs (3 to 14 atoms): 17 to 111 s each on 4 vCPUs (AMD EPYC).", "vibrations by B3LYP-D4 in C-PCM water, in PySCF, 2 runs (3 to 7 atoms): 7 to 32 s each on 4 vCPUs (AMD EPYC)."]}